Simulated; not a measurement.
{"material": "amorphous Sn₅₂Zn₄₀W₈ oxide", "family": "amorphous oxide semiconductors", "design": {"base": "Sn", "second": "Zn", "second_percent": 40, "third": "W", "third_percent": 8, "fourth": null, "fourth_percent": 0}, "nominal_atomic_percent": {"O": 62.69, "Sn": 19.4, "W": 2.99, "Zn": 14.93}, "method": "One cell of this glass, which learned potentials quenched from the melt and DFT then relaxed. One cell's values scatter about the glass's. Springs kept the hot anions from pairing. So fast a quench leaves more disorder than a real glass has, and the composition may really crystallise or unmix. VASP then calculated the cells in r²SCAN+rVV10 at one k-point, without spin. A cell counts as relaxed if no force is over 0.15 eV/Å. A learned potential proposes how the ions follow a strain or a field, and directions in which it slides are pinned. That can leave one cell's modulus a fifth too high. The moduli are Voigt's averages, an upper bound. Neighbours are counted within 1.32 times the cation's usual distance to its three nearest anions, and their means are over the cations. The mean bond length averages each kind of bond's median. The formation energy is from the elements' crystals and molecules, whose runs had their own cutoff and k-meshes, with no correction. The electrons' responses are plain r²SCAN's. The spectrum is of independent electrons on a finer mesh, with the empty bands raised by HSE06's shift. Tauc's line is fitted where α is 30,000 to 200,000 per cm, and no gap is given where it ends well below the cells' lowest transitions. The index is at 633 nm, from ε∞ in a finite field, with that spectrum's dispersion.", "check_against_measurements": {"summary": "Against measurements on dense films and bulk glasses of oxides and oxynitrides, this method's mean error, and its root-mean-square error in a change, were: density 1% low and 5% (45 cases); Young's modulus 18% low and 21% (29 cases); index 1% high and 3% (34 cases); dielectric constant κ 3% low and 37% (76 cases); Tauc gap 13% low and 23% (31 cases, and 1 with no value). Over amorphous materials of all sorts, they were 1% high and 2% for 50 bond lengths, and 1% high and 13% for 53 coordination numbers. No formation energy or thermal conductivity was compared.", "properties": {"density": {"bar": "met", "least_change_taken_as_resolved": "12%"}, "Young's modulus": {"bar": "missed, with an error in a change of 21% (23% among films), against a bar of 11% and 64% for predicting no change", "least_change_taken_as_resolved": "26%"}, "refractive index": {"bar": "missed, with an error in a change of 4.1% among films, against a bar of 3.5% and 19% for predicting no change", "least_change_taken_as_resolved": "7%"}, "dielectric constant κ": {"bar": "missed, with an error in a change of 37% (45% among films), against a bar of 15% and 90% for predicting no change", "least_change_taken_as_resolved": "57%"}, "mean bond length": {"bar": "missed, with an error in a change of 2.7% among films, against a bar of 2% and 22% for predicting no change", "least_change_taken_as_resolved": "4%"}, "mean coordination number": {"bar": "missed, with an error in a change of 13% (15% among films), against a bar of 10% and 69% for predicting no change", "least_change_taken_as_resolved": "17%"}}}, "atoms_in_the_cell": {"O": 64, "Sn": 20, "W": 3, "Zn": 15}, "density_g_per_cm3": 6.47, "youngs_modulus_gpa": 114.245, "mean_coordination": 5.395, "mean_bond_length_angstrom": 2.035, "formation_energy_ev_per_atom": -1.75, "bulk_modulus_gpa": 104.738, "shear_modulus_gpa": 43.334, "failures": [], "structure_from_the_learned_potential": {"cubic_cell_side_angstrom": 10.849, "positions_angstrom": {"O": [[0.189, 4.992, 3.532], [6.073, 2.109, 2.973], [0.904, 2.541, 4.978], [3.164, 1.438, 6.031], [7.653, 2.471, 0.745], [8.81, 6.831, 4.549], [10.368, 7.826, 6.465], [8.524, 1.253, 5.249], [8.008, 10.564, 10.669], [5.495, 4.544, 2.092], [4.683, 2.189, 0.569], [5.565, 7.202, 8.664], [4.299, 9.705, 7.586], [4.623, 1.247, 8.835], [1.849, 0.039, 7.862], [8.609, 4.551, 6.577], [7.433, 3.972, 4.395], [9.471, 3.53, 9.453], [10.489, 10.403, 0.983], [6.977, 9.675, 5.701], [7.448, 7.263, 6.755], [0.145, 5.022, 0.509], [6.038, 1.784, 5.955], [4.125, 8.271, 3.038], [6.596, 9.826, 8.701], [3.677, 3.674, 7.686], [2.449, 3.937, 2.086], [0.116, 5.645, 8.162], [3.759, 8.783, 9.977], [2.087, 8.193, 6.367], [3.747, 3.481, 4.297], [2.065, 1.497, 10.305], [2.347, 9.796, 1.399], [8.52, 5.255, 1.763], [3.448, 6.591, 0.82], [8.984, 9.712, 7.707], [8.876, 8.102, 1.731], [3.174, 6.194, 3.832], [6.258, 6.588, 3.864], [7.629, 1.559, 8.416], [0.209, 0.271, 5.897], [3.195, 6.302, 8.198], [5.32, 10.298, 0.875], [5.648, 4.956, 6.377], [2.766, 9.699, 4.399], [0.586, 0.222, 3.176], [4.699, 4.516, 10.04], [1.585, 5.267, 5.837], [9.611, 9.592, 4.251], [9.129, 6.871, 9.611], [7.625, 10.797, 2.504], [0.026, 2.251, 0.919], [3.021, 1.235, 2.444], [10.099, 0.877, 9.278], [0.977, 2.731, 7.759], [7.099, 4.701, 8.9], [4.526, 7.784, 5.745], [1.952, 4.04, 9.742], [1.241, 8.267, 9.356], [0.995, 7.93, 4.041], [0.518, 7.627, 1.317], [5.056, 10.712, 4.111], [9.246, 2.467, 2.858], [6.166, 7.453, 1.206]], "Sn": [[4.194, 2.932, 2.392], [9.022, 5.172, 8.43], [2.824, 8.319, 8.195], [5.156, 5.264, 8.28], [1.923, 4.276, 4.117], [8.688, 8.596, 5.732], [7.403, 3.647, 2.445], [4.795, 6.438, 2.442], [1.358, 0.722, 1.28], [1.883, 4.818, 7.747], [5.945, 8.552, 7.151], [10.666, 9.094, 2.555], [9.785, 6.57, 0.639], [10.258, 1.381, 4.272], [6.836, 0.553, 4.327], [3.683, 2.8, 9.783], [7.27, 5.682, 5.395], [0.352, 2.633, 9.815], [3.864, 10.245, 2.657], [4.942, 10.358, 9.719]], "W": [[1.536, 1.296, 6.708], [3.048, 7.919, 4.687], [8.508, 0.088, 8.949]], "Zn": [[2.119, 8.174, 0.338], [7.51, 3.073, 9.806], [9.1, 0.966, 1.324], [6.31, 1.109, 1.212], [4.753, 0.668, 6.869], [10.417, 3.928, 2.041], [10.781, 6.367, 4.927], [2.081, 5.209, 0.633], [5.014, 7.225, 10.527], [0.624, 9.267, 5.525], [7.757, 2.824, 6.152], [10.592, 7.661, 8.381], [4.711, 3.272, 5.895], [7.809, 6.861, 2.775], [7.199, 9.217, 1.309]]}}, "structure_relaxed_by_dft": {"cubic_cell_side_angstrom": 10.816, "positions_angstrom": {"O": [[0.181, 4.959, 3.531], [6.052, 2.09, 2.953], [0.926, 2.52, 4.972], [3.183, 1.442, 6.008], [7.638, 2.463, 0.732], [8.777, 6.787, 4.506], [10.318, 7.781, 6.434], [8.513, 1.252, 5.26], [7.976, 10.566, 10.634], [5.477, 4.53, 2.086], [4.668, 2.179, 0.559], [5.578, 7.189, 8.646], [4.289, 9.678, 7.565], [4.645, 1.263, 8.805], [1.859, 0.006, 7.835], [8.599, 4.524, 6.551], [7.402, 3.926, 4.38], [9.447, 3.528, 9.386], [10.467, 10.355, 0.949], [6.977, 9.651, 5.702], [7.428, 7.213, 6.734], [0.129, 5.0, 0.483], [6.023, 1.781, 5.93], [4.058, 8.234, 3.018], [6.595, 9.814, 8.657], [3.668, 3.684, 7.674], [2.428, 3.917, 2.071], [0.111, 5.685, 8.154], [3.743, 8.771, 9.95], [2.047, 8.181, 6.357], [3.744, 3.463, 4.282], [2.071, 1.482, 10.257], [2.335, 9.76, 1.403], [8.481, 5.245, 1.744], [3.429, 6.571, 0.817], [9.008, 9.609, 7.745], [8.844, 8.091, 1.713], [3.177, 6.16, 3.837], [6.224, 6.575, 3.868], [7.642, 1.564, 8.301], [0.21, 0.268, 5.885], [3.178, 6.329, 8.186], [5.305, 10.26, 0.876], [5.628, 4.946, 6.359], [2.774, 9.69, 4.408], [0.584, 0.226, 3.153], [4.683, 4.524, 10.026], [1.581, 5.26, 5.828], [9.59, 9.559, 4.23], [9.056, 6.88, 9.586], [7.628, 10.768, 2.502], [0.027, 2.24, 0.906], [3.013, 1.235, 2.444], [10.08, 0.872, 9.235], [0.982, 2.722, 7.73], [7.075, 4.675, 8.858], [4.496, 7.752, 5.743], [1.941, 4.032, 9.719], [1.196, 8.277, 9.352], [1.008, 7.89, 4.019], [0.517, 7.578, 1.323], [5.091, 10.617, 4.095], [9.221, 2.455, 2.852], [6.142, 7.43, 1.216]], "Sn": [[4.183, 2.923, 2.382], [8.991, 5.19, 8.391], [2.77, 8.348, 8.181], [5.142, 5.261, 8.259], [1.927, 4.263, 4.11], [8.647, 8.531, 5.678], [7.387, 3.635, 2.433], [4.767, 6.413, 2.446], [1.362, 0.716, 1.261], [1.868, 4.844, 7.745], [5.924, 8.516, 7.115], [10.636, 9.06, 2.533], [9.743, 6.549, 0.63], [10.229, 1.374, 4.265], [6.831, 0.584, 4.316], [3.677, 2.803, 9.743], [7.249, 5.632, 5.363], [0.351, 2.628, 9.773], [3.855, 10.216, 2.659], [4.94, 10.333, 9.686]], "W": [[1.551, 1.288, 6.683], [3.004, 7.896, 4.682], [8.484, 0.077, 8.907]], "Zn": [[2.116, 8.14, 0.348], [7.508, 3.051, 9.76], [9.082, 0.96, 1.316], [6.301, 1.1, 1.198], [4.763, 0.651, 6.843], [10.403, 3.906, 2.031], [10.741, 6.316, 4.946], [2.06, 5.204, 0.629], [4.986, 7.185, 10.495], [0.591, 9.239, 5.507], [7.746, 2.767, 6.278], [10.475, 7.759, 8.373], [4.695, 3.264, 5.884], [7.746, 6.851, 2.738], [7.161, 9.2, 1.318]]}}, "run_times": ["melt and quench on the learned potential PET-MAD-S 1.6 (with VASP's single points, to correct its pressure), 6 runs (99 to 102 atoms): 3,586 to 4,607 s each on 16 vCPUs (AMD EPYC).", "r²SCAN+rVV10 relaxation in VASP, 6 runs (99 to 102 atoms): 694 to 15,096 s each on 16 vCPUs (AMD EPYC, Intel Xeon).", "r²SCAN response to a field in VASP, 4 runs (99 to 102 atoms): 1,628 to 4,350 s each on 16 vCPUs (AMD EPYC, Intel Xeon).", "r²SCAN+rVV10 force constants in VASP, 4 runs (99 to 102 atoms): 1,490 to 3,067 s each on 16 vCPUs (AMD EPYC, Intel Xeon).", "r²SCAN+rVV10 elastic constants in VASP, 5 runs (99 to 102 atoms): 2,963 to 7,257 s each on 16 vCPUs (AMD EPYC, Intel Xeon).", "HSE06 levels in VASP, 4 runs (99 to 102 atoms): 263 to 539 s each on 16 vCPUs (AMD EPYC, Intel Xeon).", "r²SCAN optical spectrum in VASP, 4 runs (99 to 102 atoms): 1,521 to 2,762 s each on 16 vCPUs (AMD EPYC, Intel Xeon).", "r²SCAN+rVV10 elastic constants in VASP, with no result: 2,948 s on 16 vCPUs (AMD EPYC)."]}